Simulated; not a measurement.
{"formula": "PdPS", "space_group": "Pbcn", "property": "point defect", "of": {"defect": "P vacancy"}, "method": {"name": "DD-RSH-CAM supercell at one k-point, with the atoms held where r²SCAN+rVV10 left them after a search in PBEsol, and corrected for its size", "program": "VASP 6.6.1, with our DFT code for the band gap and the permittivities, and pydefect 0.10.1 for the correction", "known_error": "This sort of defect wasn't checked systematically, but donors' levels deeper than 0.1 eV were 0.4 eV from measured ones on average, and anion vacancies' 0.2 eV."}, "notes": ["Charges from +3 to −1 were calculated, in a supercell of 96 atoms whose images lie 11.4 Å apart. There, at one mean-value k-point, away from Γ, VASP relaxed 15 defect structures with PBEsol, and then, with r²SCAN+rVV10, the best at each charge that the defect held. A relaxation stops, often at its first step in the second functional, once it is predicted to gain under 4 meV more in the first or 8 meV in the second, and that gain is counted. One that runs out of steps may have up to 50 meV left. The size correction (after Kumagai and Oba) uses a static permittivity taken as 8.4 to 15.9 by axis. In our DFT code's perturbation theory with r²SCAN a polar vibration is too near zero in frequency to fix the permittivity, and that vibration is taken as real and very soft.", "VASP then ran DD-RSH-CAM on three of the defect's structures and on the perfect cell, with the atoms held. Those are the states that were stable in r²SCAN or might become so, and the hybrid hasn't tested any other charge. The valence-band top is the perfect cell's highest level, moved by r²SCAN's step from its k-point to the true top, and the gap of 1.9 eV is DD-RSH-CAM's by our DFT code. DD-RSH-CAM's share of exact exchange falls from 100% at short range to 8% at long range, which is the inverse of the crystal's electronic permittivity, and is half way between at 0.4 Å. Where a band edge is made of d levels whose shell isn't full, DD-RSH-CAM's gap can be far too wide: by 1 to 3 eV in the monoxides from MnO to NiO (Liu et al., 2020, J. Phys.: Condens. Matter 32, 015502). In our tests it is 0.7 eV too wide in TiO₂, whose shell is empty, and in LiCoO₂, whose cobalt has no moment, it is 6.5 eV where HSE06 gives 4.2."], "caution": "Some of these results are doubtful; see the notes after them.", "structure": {"cell": {"a": 13.397, "b": 5.686, "c": 5.705}, "sites": [["Pd", "8d", 0.1128, 0.2468, 0.1588], ["P", "8d", 0.0815, 0.1305, 0.7811], ["S", "8d", 0.1525, 0.364, 0.5455]], "relaxed_in": "r²SCAN+rVV10", "starting_structure": "a calculated one from the Materials Project"}, "values": {"host_band_gap_eV": 1.88, "stable_charges": [0], "further_charges_may_be_stable": true, "transition_levels": []}, "ground_state": {"method": "r²SCAN+rVV10", "program": "our DFT code", "energy_above_hull_meV_per_atom": 0, "magnetic_order": "none"}, "notes_on_the_results": {"notes": ["A carrier is widely spread in the hybrid. In so small a cell its exchange with itself and the size correction then make its level too deep, so that isn't settled.", "A charge of +1 or −1 isn't counted, since its last carriers may belong to the host, and stay near the defect only in so small a cell. But it may be a real state of the defect.", "As the Fermi level rises through the gap, the defect's charge seems to go from +1 to 0, then −1. (+1/0) isn't settled, and came out 0.94 eV above the valence-band top and 0.94 eV below the conduction-band bottom. (0/−1) isn't settled, and came out 1.51 eV above the valence-band top and 0.37 eV below the conduction-band bottom.", "Counting from the valence-band top, the study from r²SCAN+rVV10's energies, in HSE06's gap of 1.8 eV, has no level in the gap.", "At a charge of +1, one S atom nearby moves 1.8 Å, into the empty site, and then has 1 P at 2.16 Å and 2 Pd at 2.39 Å. At a charge of 0, with one unpaired electron and 46% of the atoms' spin on two Pd, one S atom nearby moves 1.9 Å, into the empty site, and then has 1 P at 2.16 Å and 2 Pd at 2.37 to 2.40 Å. At a charge of −1, one S atom nearby moves 1.9 Å, into the empty site, and then has 1 P at 2.16 Å and 2 Pd at 2.36 to 2.40 Å.", "At a charge of −1 a carrier has a wide orbital, which in so small a cell gains up to 0.13 eV too much by exchange with itself, so it may be bound that much less.", "At a charge of +1, 0 and −1 it has in effect become S on P's site beside a vacancy of S. No barrier to that change was calculated, so a plain vacancy may persist, with other levels. Only the nearest neighbours are listed, so longer bonds may be left out.", "The remaining notes are on the crystal's structure and ground state.", "Learned potentials relaxed some other structures of this formula and put them higher, and DFT didn't calculate them, so one may still be lower.", "At its size, the gap in r²SCAN+rVV10 is typically 20 to 40% too narrow, by our tests, and can be under half the real one."]}, "run_times": {"this_property": ["Our DFT code, r²SCAN DFPT permittivity and Born charges with their ground state (24 atoms, 60 k-points, further k-points of its own for the field's response): 7.1 min on 4 vCPUs (Intel Xeon Platinum 8375C).", "Our DFT code, RPA@r²SCAN dielectric matrix at one q-point with its ground state (24 atoms, 2 k-points, 1,813 empty bands, 150 eV screening cutoff): 69 s on 16 vCPUs (AMD EPYC).", "Our DFT code, DD-RSH-CAM single point (24 atoms, 36 k-points): 2.6 min on 32 vCPUs (AMD EPYC).", "Our DFT code, DD-RSH-CAM's screened stand-in single point with band energies (24 atoms, 36 k-points, bands at 3 k-points): 3.3 min on 32 vCPUs (AMD EPYC).", "Our DFT code, r²SCAN single point (24 atoms, 24 k-points): 19 s on 4 vCPUs (Intel Xeon 6975P-C).", "Our DFT code, r²SCAN single point (24 atoms, 100 k-points): 8 s on 16 vCPUs (AMD EPYC).", "Our DFT code, r²SCAN single point with band energies, 2 runs (24 atoms): 10 s (75 k-points, bands at 4 k-points) and 24 s (24 k-points, bands at 73 k-points) on 16 vCPUs.", "Our DFT code, r²SCAN single point with band energies, 3 runs (24 atoms, 24 k-points): from 17 s (bands at 31 k-points) to 67 s (bands at 41 k-points) on 4 vCPUs, summing to 1.9 min.", "Our DFT code, HSE06 single point with band energies (24 atoms, 36 k-points, bands at 4 k-points): 3.2 min on 32 vCPUs (AMD EPYC).", "Our DFT code, r²SCAN DFPT Γ-point phonons, permittivity and Born charges with their ground state (24 atoms, 60 k-points, further k-points of its own for the field's response): 2.9 min on 16 vCPUs (AMD EPYC).", "pydefect, finite-size charge corrections, 17 runs: 2 to 4 s each on 4 vCPUs, summing to 44 s.", "Its runs, timed or not, include those on the perfect crystal, and the semilocal search for the defect's structures."]}}